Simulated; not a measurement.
{"formula": "Ge8Se7S", "space_group": "P-1", "property": "refractive index and optical absorption", "method": {"name": "r²SCAN+rVV10 by independent particles, moved to HSE06's gap, without excitons, local fields, phonons or spin–orbit coupling", "program": "dft", "known_error": "In our tests on 54 crystals with direct gaps over 1.2 eV, it missed the refractive index measured below the gap by 3% on average, while Abbe numbers were about a quarter too high, and absorption near the edge was often only half the measured."}, "notes": ["Local fields would lower the index and the absorption most for light polarised perpendicular to its layers. In our tests on four layered semiconductors, that index less the one within the layers was 0.2 to 0.6 too high, so a large birefringence may be half the real one, and a small one many times too small or of the wrong sign.", "The onsets share the error of HSE06's gap. In our tests on 150 semiconductors to which it gave 1 to 4 eV, HSE06 missed the measured gap by 0.3 eV on average, and was up to about 1 eV too narrow in ionic ones."], "caution": "Some of these results are doubtful; see the notes after them.", "values": {"refractive_index_at_long_wavelengths": 3.48, "electronic_permittivity": 12.1, "refractive_index_at_589_nm": 4.44, "refractive_index_at_589_nm_by_polarisation": {"at 58° from b": 4.28, "at 30° from a": 4.35, "nearly perpendicular to the ab plane": 4.7}, "birefringence_at_long_wavelengths": 0.069, "birefringence_at_589_nm": 0.412, "abbe_number": null, "onset_of_direct_absorption_at_1_per_μm_eV": 1.92, "onset_above_band_gap_eV": 0.51, "onset_of_direct_absorption_at_10_per_μm_eV": 2.19, "direct_absorption_at_589_nm_per_μm": 7.3, "efficiency_of_an_ideal_solar_cell_0.5_μm_thick_by_direct_absorption_percent": 20.6}, "structure": {"cell": {"a": 8.805, "b": 8.805, "c": 11.539, "alpha": 73.81, "beta": 73.65, "gamma": 62.17}, "sites": [["Ge", "2i", 0.088, 0.2162, 0.1227], ["Ge", "2i", 0.0898, 0.4721, 0.6256], ["Ge", "2i", 0.1533, 0.0244, 0.8768], ["Ge", "2i", 0.1587, 0.7781, 0.3762], ["Ge", "2i", 0.3332, 0.7267, 0.6297], ["Ge", "2i", 0.3495, 0.4641, 0.1214], ["Ge", "2i", 0.4004, 0.2845, 0.8785], ["Ge", "2i", 0.409, 0.0274, 0.3754], ["Se", "2i", 0.0305, 0.5211, 0.1459], ["Se", "2i", 0.1023, 0.0964, 0.3512], ["Se", "2i", 0.1471, 0.1537, 0.6481], ["Se", "2i", 0.2808, 0.7701, 0.1469], ["Se", "2i", 0.358, 0.3437, 0.3496], ["Se", "2i", 0.3936, 0.4076, 0.6505], ["Se", "2i", 0.4698, 0.9778, 0.8529], ["S", "2i", 0.2156, 0.7361, 0.8467]], "relaxed_in": "r²SCAN+rVV10", "starting_structure": "an ordered model of a disordered alloy, made by putting other elements into a structure from the Materials Project or the Crystallography Open Database and relaxing it with the learned potential PET-OMat"}, "ground_state": {"method": "r²SCAN+rVV10", "program": "dft", "energy_above_hull_meV_per_atom": 30, "magnetic_order": "none"}, "notes_on_the_results": {"notes": ["Every transition is moved up by 0.34 eV, which makes the least direct gap 1.41 eV, as in HSE06. That is also its band gap.", "The transition across r²SCAN+rVV10's least direct gap, at Γ, is weak: its Kane energy 2|p|²/m is 0.12 eV, as a mean over polarisations. The first transition at that point whose mean Kane energy is 1 eV or more lies 0.96 eV higher.", "Direct absorption that is under 1 per μm, but can still matter in a thick piece, begins at the least direct gap of 1.41 eV.", "Some polarisation reaches 1 per μm at 1.71 eV, and at 2.14 eV all of them do, a spread of 0.44 eV. The first polarisation lies at 62° from b and the last at 31° from a, 90° apart.", "Up to 8 eV, the mean ε₂, smoothed, has a peak of 21 at 4.4 eV.", "Light of 589 nm lies above the direct gap, so the index there is the real part of a complex one, which we haven't tested and which can change fast with the wavelength. The mean index rises by 0.3922 from 656 to 486 nm, for an Abbe number of 8.8, which doesn't count, since the crystal absorbs at or near those wavelengths.", "Sunlight (AM1.5G) offers 32.5 mA/cm² above the band gap of 1.41 eV, of which a film 500 nm thick on a mirror, with no reflection at its front, absorbs 20.4. With only the radiative loss of a perfect absorber with that gap, a film's efficiency would be 20.6%.", "The remaining notes are on the crystal's structure and ground state.", "At its size, the gap in r²SCAN+rVV10 is typically 20 to 40% too narrow, by our tests, and can be under half the real one."]}, "run_times": {"this_property": ["HSE06 single point with band energies (32 atoms, 12 k-points, bands at 9 k-points): 83 s on 32 vCPUs (AMD EPYC).", "r²SCAN+rVV10 single point with independent-particle optics, 2 runs (32 atoms, 36 k-points): 64 s (1 k-point for the optics, 47 empty bands) and 32 min (138 empty bands) on 16 vCPUs (AMD EPYC).", "Together these used 9.6 vCPU-hours."]}}